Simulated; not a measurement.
{"formula": "CaRhP", "space_group": "I4_1md", "property": "optical response and colour of a metal", "method": {"name": "r²SCAN", "program": "dft", "known_error": "In our tests on 21 metals, its reflectance near 633 nm missed the measured one by 4 percentage points in the median, but by 19 to 28 in copper, TiN and AuAl₂, and in an earlier test by 38 in VN."}, "notes": ["The spectrum is that of independent particles, without local fields or spin–orbit coupling. The free electrons' damping isn't calculated, but taken as 0.1 eV. The transitions between bands are smeared by 0.1 eV, and their lifetimes, which would smooth peaks and dips, are left out.", "A reflectance is a flat surface's at normal incidence, and the colour is that of its mirror reflection in daylight. They and ε are means over polarisations. The film is free-standing and has that mean ε, and the sunlight is AM1.5G. The sphere is far smaller than the wavelength, and a value for a range is a mean over photon energy.", "The lowest plasmon is taken as the first energy at which ε₁ rises through zero with an ε₂ under 2, or under 5 if that zero is sharp. The strongest peak of energy loss can lie far higher. Over 8 eV ε₁ often grazes zero, so the plasmon can be many eV wide, and another zero could have counted. Its energy hasn't been tested against measurement."], "caution": "The crystal's structure or ground state is in some doubt; see the notes after the results.", "values": {"unscreened_plasma_energy_of_free_electrons_eV": 3.35, "least_unscreened_plasma_energy_over_polarisations_eV": 3.16, "polarisation_of_plasmon_and_onset": "none, as they are those of the mean ε", "lowest_plasmon_eV": 15.7, "interband_onset_eV": null, "reflectance_percent": {"450 nm": 50, "550 nm": 51, "633 nm": 51, "650 nm": 51}, "permittivity_at_633_nm": {"ε1": -3.3, "ε2": 16}, "interband_ε2": {"0.5 eV": 53, "0.75 eV": 27, "1 eV": 23, "1.25 eV": 27, "1.5 eV": 24, "2 eV": 15, "3 eV": 7.6, "5 eV": 4.4}, "plasmonic_quality_−ε1/ε2_at_633_nm": 0.21, "colour_CIELAB": {"L*": 77, "a*": -2, "b*": 2, "C*": 3}, "sunlight_absorbed_by_an_opaque_piece_percent": 45, "daylight_through_a_10_nm_film_percent": 32, "width_of_hyperbolic_range_eV": 0.0, "absorption_of_a_small_sphere_in_water_um2_per_um3": {"400 to 700 nm": 21, "700 to 1350 nm": 7.9}, "mean_interband_ε2_from_800_to_2500_nm": 28}, "structure": {"cell": {"a": 4.142, "c": 13.319}, "sites": [["Ca", "4a", 0, 0, 0], ["Rh", "4a", 0, 0, 0.4136], ["P", "4a", 0, 0, 0.5844]], "relaxed_in": "r²SCAN", "starting_structure": "a calculated one, made by putting other elements into a structure from the Materials Project or the Crystallography Open Database and relaxing it with the learned potential PET-OMat"}, "ground_state": {"method": "r²SCAN", "program": "dft", "energy_above_hull_meV_per_atom": 34, "magnetic_order": "none"}, "notes_on_the_results": {"notes": ["The free electrons' plasma energy is 3.35 eV (3.4 across c and 3.2 along c). The mean ε₁ first rises through zero at 0.95 eV, but with an ε₂ of 24 that is too damped to count as a plasmon. The lowest zero that is sharp, or has little loss, is the plasmon at 15.70 eV.", "Up to 8 eV, the mean ε₂ of the transitions between bands has a local peak of 5.5 at 5.6 eV. It is already over 1 at 0.3 eV, the lowest energy that is looked at, so no onset is given. A clear window, in which it stays under 1 just above the plasmon, is looked for only where the plasmon lies under 5 eV.", "At 633 nm, by axis, ε is 2.0 + 12i across c and −14 + 24i along c. Depending on the polarisation, it reflects 42% across c and 69% along c, a contrast of 27 points.", "Between 0.5 and 5 eV, a small sphere of it in water absorbs with its most prominent peak at 3.96 eV, where its cross-section for each volume is 74 μm² per μm³ and ε is −0.89 + 3.4i. The sphere's plasmon needs ε₁ near −3.5 and a small ε₂.", "From 0.31 eV to 3.01 eV, ε₁ is negative for one polarisation and positive for another, and that is the widest of several such stretches. But to count as hyperbolic it has to be larger in size than ε₂ in both, and no such range is 0.05 eV wide. Within that stretch it comes nearest at 1.00 eV, where ε is −4.6 + 14i across c and 14 + 46i along c.", "The remaining notes are on the crystal's structure and ground state.", "The crystal lies 34 meV per atom above another structure of this formula, one from OQMD in space group P2_13."]}, "run_times": {"this_property": ["r²SCAN single point with independent-particle optics (6 atoms, 512 k-points, 54 empty bands): 24 min on 4 vCPUs (AMD EPYC)."]}}